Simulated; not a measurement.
{"formula": "TiNb6Mo2", "space_group": "C2/m", "property": "electric field gradients and quadrupole couplings", "method": {"name": "r²SCAN", "program": "dft", "known_error": "In our tests on 74 crystals, 83 quadrupole couplings of various elements lay typically 10% from the measured ones, and within 25% four times in five, though small ones can be far off."}, "notes": ["The gradients are for atoms at rest. Vzz is the tensor's principal value of largest size. A coupling is the size of eQVzz/h, for the isotope's tabulated quadrupole moment Q (Stone, IAEA, INDC(NDS)-0833, 2021). A site's number counts its element's sites in the structure's order."], "caution": "Some of these results are doubtful; see the notes after them.", "structure": {"cell": {"a": 10.359, "b": 3.245, "c": 9.846, "beta": 109.82}, "sites": [["Ti", "2a", 0, 0, 0], ["Nb", "4i", 0.0045, 0, 0.3267], ["Nb", "4i", 0.3239, 0, 0.113], ["Nb", "4i", 0.331, 0, 0.4374], ["Mo", "4i", 0.3355, 0, 0.7773]], "relaxed_in": "r²SCAN", "starting_structure": "a calculated one from the Alexandria database"}, "values": {"sites": {"Ti": {"Vzz_1e21_V_per_m2": -1.15, "asymmetry": 0.23, "isotope": "49Ti", "quadrupole_coupling_size_MHz": 6.85, "highest_NQR_line_MHz": 1.46}, "Nb1": {"Vzz_1e21_V_per_m2": 1.91, "asymmetry": 0.81, "Vzz_axis": "at 88° to its shortest bond (to Mo)", "isotope": "93Nb", "quadrupole_coupling_size_MHz": 14.8, "highest_NQR_line_MHz": 2.33}, "Nb2": {"Vzz_1e21_V_per_m2": 2.15, "asymmetry": 0.74, "Vzz_axis": "at 36° to its shortest bond (to Nb)", "isotope": "93Nb", "quadrupole_coupling_size_MHz": 16.7, "highest_NQR_line_MHz": 2.65}, "Nb3": {"Vzz_1e21_V_per_m2": -1.93, "asymmetry": 0.12, "Vzz_axis": "at 37° to its shortest bond (to Mo)", "isotope": "93Nb", "quadrupole_coupling_size_MHz": 15.0, "highest_NQR_line_MHz": 2.49}, "Mo": {"Vzz_1e21_V_per_m2": 1.49, "asymmetry": 0.49, "isotope": "95Mo", "quadrupole_coupling_size_MHz": 0.791, "highest_NQR_line_MHz": 0.228}}}, "ground_state": {"method": "r²SCAN", "program": "dft", "energy_above_hull_meV_per_atom": 12, "magnetic_order": "none"}, "notes_on_the_results": {"notes": ["By Löwdin's projections, Nb1's d orbitals hold 4.36 electrons, and dxy + dx²−y² − (dxz + dyz)/2 − dz² is −0.03, with z along the axis of Vzz; Nb2's d orbitals hold 4.38 electrons, and dxy + dx²−y² − (dxz + dyz)/2 − dz² is −0.08, with z along the axis of Vzz; Nb3's d orbitals hold 4.30 electrons, and dxy + dx²−y² − (dxz + dyz)/2 − dz² is −0.04, with z along the axis of Vzz. These counts move charge from anions to cations, so they compare only between sites with like neighbours, and to about 0.03 electron. A positive imbalance makes Vzz more positive, but uneven p orbitals, which aren't counted, often outweigh it.", "At Ti and Mo, a coarser mesh of k-points may change the gradient by up to a quarter, or by 0.04 × 10²¹ V/m² where it is small.", "Where the asymmetry is near 1, Vzz's sign and axis say little."]}, "run_times": {"this_property": ["r²SCAN single point with electric field gradients, 2 runs (9 atoms): 15 s (1,200 k-points) and 30 s (2,625 k-points) on 16 vCPUs (AMD EPYC).", "r²SCAN single point (9 atoms, 576 k-points): 14 s on 16 vCPUs (AMD EPYC).", "Together these used 16 vCPU-minutes."]}}